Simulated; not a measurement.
{"formula": "Na2B8O13", "space_group": "P2_1/c", "property": "relaxed structure and ground state", "method": {"name": "BLYP", "program": "dft", "in_general": "The crystal is relaxed with density functional theory in a plane-wave PAW code, using BLYP, a GGA functional, with spin. DFT starts from a learned potential's guess (PET-MAD or PET-OMat) where that lies near the starting structure, and from the starting structure too where the guess goes far. A few collinear magnetic orders are tried wherever a moment survives, and the relaxation keeps the starting symmetry unless such an order lowers it. All this is at 0 K, for perfectly ordered crystals, without zero-point energy, spin–orbit coupling, a Hubbard U or long-range dispersion forces."}, "values": {"volume_Å3_per_atom": 11.65, "density_g_per_cm3": 2.11, "formation_energy_eV_per_atom": -2.525, "band_gap_eV": 5.34, "least_direct_gap_eV": 5.34, "magnetic_order": "none"}, "structure": {"cell": {"a": 8.78, "b": 18.243, "c": 6.707, "beta": 93.55}, "sites": [["Na", "4e", 0.0627, 0.1409, 0.4376], ["Na", "4e", 0.3961, 0.6021, 0.4637], ["B", "4e", -0.0046, 0.6757, 0.5035], ["B", "4e", 0.2003, 0.0806, 0.9573], ["B", "4e", 0.2064, 0.0115, 0.6113], ["B", "4e", 0.2621, 0.2124, 0.9384], ["B", "4e", 0.2531, 0.5073, 0.7579], ["B", "4e", 0.2369, 0.744, 0.9848], ["B", "4e", 0.3039, 0.6096, 1.0014], ["B", "4e", 0.5003, 0.2072, 0.4532], ["O", "4e", 0.0559, 0.1074, 0.0405], ["O", "4e", 0.1039, 0.2289, 0.9274], ["O", "4e", 0.1661, 0.0634, 0.7433], ["O", "4e", 0.144, 0.6947, 0.4695], ["O", "4e", 0.19, 0.0337, 0.4085], ["O", "4e", 0.1894, 0.6735, 0.9882], ["O", "4e", 0.2557, 0.5581, 0.1551], ["O", "4e", 0.2671, 0.0187, 0.0688], ["O", "4e", 0.3152, 0.1435, 0.9629], ["O", "4e", 0.3478, 0.2246, 0.423], ["O", "4e", 0.3094, 0.5761, 0.8023], ["O", "4e", 0.3928, 0.7378, 0.495], ["O", "4e", 0.4559, 0.6371, 0.0697]], "relaxed_in": "BLYP", "starting_structure": "a measured one from the Crystallography Open Database", "before_relaxation": {"space_group": "P2_1/c", "cell": {"a": 8.429, "b": 17.796, "c": 6.542, "beta": 96.49}, "sites": [["Na", "4e", 0.0367, 0.1374, 0.4181], ["Na", "4e", 0.4234, 0.5994, 0.459], ["B", "4e", 0.0231, 0.6733, 0.5148], ["B", "4e", 0.1859, 0.0818, 0.9384], ["B", "4e", 0.199, 0.0115, 0.5938], ["B", "4e", 0.2327, 0.216, 0.9183], ["B", "4e", 0.2561, 0.5058, 0.7429], ["B", "4e", 0.2626, 0.7448, 0.9731], ["B", "4e", 0.3181, 0.6079, 0.9918], ["B", "4e", 0.4724, 0.2023, 0.4463], ["O", "4e", 0.0363, 0.1046, 0.0232], ["O", "4e", 0.0693, 0.2287, 0.9068], ["O", "4e", 0.1474, 0.0622, 0.7236], ["O", "4e", 0.171, 0.691, 0.4608], ["O", "4e", 0.1824, 0.0334, 0.3888], ["O", "4e", 0.2062, 0.6745, 0.969], ["O", "4e", 0.2563, 0.5578, 0.1435], ["O", "4e", 0.2702, 0.0218, 0.0526], ["O", "4e", 0.2964, 0.148, 0.9417], ["O", "4e", 0.3143, 0.2179, 0.403], ["O", "4e", 0.3257, 0.573, 0.7921], ["O", "4e", 0.4237, 0.7405, 0.4891], ["O", "4e", 0.4761, 0.6324, 0.0766]]}}, "measured": ["The calculation began from the structure of COD 8103738 (Zeitschrift fuer Kristallographie (149,1979-) 217 444 2002)."], "notes_on_the_results": {"notes": ["Relaxed Na₂B₈O₁₃: space group P2_1/c, 92 atoms in the primitive cell, 11.65 Å³ per atom, 2.11 g/cm³", "Neighbours: Na1 has 6 O at 2.27 to 2.94 Å [1 more O at 3.20 Å]. Na2 has 7 O at 2.48 to 2.80 Å [1 more O at 3.35 Å]. B1, B3, B4, B5, B6 and B8 have 3 O at 1.35 to 1.42 Å. B2 and B7 have 4 O at 1.46 to 1.54 Å. O1, O3, O4, O8 and O13 have 2 B at 1.35 to 1.50 Å (120 to 138° apart) and 1 Na at 2.60 to 2.80 Å. O2, O5, O7, O11 and O12 have 2 B at 1.37 to 1.48 Å (118 to 123° apart) and 1 Na at 2.27 to 2.49 Å. O6 has 2 B at 1.35 and 1.54 Å (121° apart) and 1 Na at 2.37 Å. O9 has 2 B at 1.35 and 1.53 Å (118° apart) and 1 Na at 2.66 Å. O10 has 2 B at 1.38 Å (135° apart) and 1 Na at 2.94 Å. The shortest Na–B distance is 2.89 Å.", "Formation energy: −2.525 eV per atom, from bcc Na (space group Im-3m), α-rhombohedral B (space group R-3m) and O₂ molecules.", "Magnetism: no moments survive from a start with parallel spins.", "Band gap (BLYP): 5.34 eV, direct, at Γ."]}, "run_times": {"this_calculation": ["The learned potential PET-MAD, first guess at the structure, which DFT may not use (92 atoms): 47 s on 4 vCPUs (AMD EPYC).", "BLYP single point, 2 runs (92 atoms): 21 s (12 k-points, spin-polarised) and 37 s (36 k-points) on 16 vCPUs (Intel Xeon).", "BLYP relaxation, 2 runs (92 atoms, 12 k-points): 11 s (2 steps) and 68 s (10 steps) on 16 vCPUs.", "BLYP single point with band energies, 2 runs (92 atoms, 12 k-points): 12 s (bands at 5 k-points) and 60 s (bands at 34 k-points) on 16 vCPUs (Intel Xeon).", "Together these used 59 vCPU-minutes."]}}